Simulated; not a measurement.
{"material": "amorphous Fe₇₈Si₁₃B₉", "nominal_atomic_percent": {"B": 9.0, "Fe": 78.0, "Si": 13.0}, "how_its_cells_were_made": "The learned potential PET-OMat-S 1.0 cooled 4 melts of about 100 atoms (starting temperature 2300 to 2500 K) at 63 to 70 K/ps, with its pressure corrected to DFT's, to 45% of their starting temperature, and then to 300 K in a few ps. VASP, in r²SCAN at one k-point, with collinear spin from a ferromagnetic start, then relaxed each glass's atoms and volume at 0 K. So fast a quench leaves more disorder than a real glass has, and the composition may really crystallise or unmix.", "cell": "Number 4 of 4. One cell's values scatter about the glass's.", "atoms_in_the_cell": {"B": 10, "Fe": 80, "Si": 13}, "structure": {"method": "A learned potential's quench, relaxed in r²SCAN by VASP.", "cubic_cell_side_angstrom": 10.518, "positions_angstrom": {"B": [[7.91, 6.79, 2.81], [0.98, 7.53, 1.14], [4.06, 4.12, 8.88], [0.63, 0.37, 0.05], [9.79, 0.29, 9.3], [2.82, 4.81, 3.66], [7.85, 8.13, 9.93], [0.06, 6.94, 4.44], [3.23, 2.35, 5.9], [9.48, 5.42, 10.11]], "Fe": [[3.55, 0.73, 4.71], [0.88, 9.53, 8.95], [8.1, 10.22, 10.34], [4.1, 3.03, 4.09], [7.85, 8.54, 1.6], [8.99, 4.52, 6.96], [5.91, 9.27, 9.61], [1.16, 2.57, 0.9], [2.94, 2.55, 7.91], [4.31, 7.37, 8.67], [7.02, 7.98, 4.4], [2.22, 6.63, 4.9], [4.66, 7.24, 6.18], [4.27, 5.27, 5.06], [2.04, 3.95, 9.61], [0.86, 5.4, 0.69], [5.58, 9.76, 5.22], [9.28, 8.52, 3.8], [9.93, 7.51, 10.2], [9.89, 0.42, 7.1], [1.25, 8.31, 3.2], [6.96, 5.67, 6.34], [9.53, 1.52, 0.57], [5.15, 1.53, 6.41], [9.97, 6.77, 2.27], [0.44, 5.57, 8.74], [7.7, 4.45, 9.13], [4.28, 7.51, 3.67], [9.97, 3.51, 9.64], [0.36, 5.79, 6.19], [0.71, 1.66, 8.78], [5.75, 4.54, 0.31], [2.85, 3.99, 1.76], [3.01, 8.92, 5.25], [7.56, 2.85, 0.49], [0.99, 0.51, 2.22], [8.79, 5.52, 4.3], [7.7, 1.44, 5.67], [4.57, 9.41, 7.27], [6.77, 0.58, 1.71], [4.03, 2.72, 10.52], [0.72, 4.96, 3.43], [4.62, 3.83, 6.73], [3.3, 9.69, 2.87], [6.87, 0.19, 7.73], [8.39, 6.59, 8.49], [2.57, 6.53, 2.12], [1.98, 7.23, 9.76], [8.04, 6.21, 0.71], [2.53, 0.94, 10.11], [6.18, 6.87, 10.0], [4.47, 0.81, 8.7], [6.51, 3.65, 4.7], [10.26, 9.26, 1.15], [5.52, 2.67, 2.02], [9.39, 4.23, 1.52], [3.71, 5.64, 10.41], [8.81, 9.13, 8.28], [0.34, 8.76, 5.84], [5.7, 2.87, 8.77], [1.79, 2.46, 3.81], [2.02, 9.25, 0.76], [4.48, 0.01, 0.8], [8.42, 1.86, 8.64], [10.04, 3.41, 5.1], [2.39, 0.09, 7.19], [7.94, 2.32, 3.14], [4.23, 8.0, 0.76], [2.82, 5.42, 7.62], [1.12, 1.78, 6.08], [6.0, 6.88, 1.95], [7.47, 10.28, 3.84], [6.65, 8.03, 7.46], [8.91, 7.26, 6.1], [5.56, 5.42, 8.24], [2.18, 4.12, 5.58], [2.35, 7.96, 7.33], [9.79, 0.75, 4.62], [4.76, 5.0, 2.61], [7.26, 4.59, 2.45]], "Si": [[0.05, 7.6, 7.87], [3.27, 1.58, 2.1], [9.05, 0.19, 2.39], [10.23, 2.51, 2.83], [0.71, 3.66, 7.45], [5.65, 9.2, 2.61], [6.25, 1.13, 10.09], [7.01, 3.27, 7.01], [3.31, 9.35, 9.3], [8.23, 9.56, 5.93], [6.25, 5.93, 4.14], [5.84, 1.38, 4.01], [1.41, 10.42, 4.48]]}}, "density": {"method": "The volume that VASP's r²SCAN gave after the learned potential's quench.", "known_error": "Against 31 measured amorphous metals it was 3% high on average, and its root-mean-square error in a change was 9%.", "g_per_cm3": 7.05}}